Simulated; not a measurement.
{"formula": "CsLaO2", "space_group": "R-3m", "property": "effective masses", "method": {"name": "r²SCAN without spin–orbit coupling or phonons, as the bare bands' conductivity masses, averaged over each edge's carriers at 300 K", "program": "The DFT code and BoltzTraP2 26.3.1", "known_error": "In our tests against HSE06 with spin–orbit coupling, r²SCAN's mean masses were 8% off for the electrons of 12 semiconductors and 13% off for the holes of nine, which were mostly too light."}, "notes": ["A carrier's mass is the harmonic mean over directions.", "The distance to the next band is the least at one k-point, among the states within 0.1 eV of the edge.", "Coordinates of k are in the reciprocal axes of the conventional cell.", "The remaining notes are on the crystal's structure and ground state.", "The gap in r²SCAN is typically 20 to 30% too narrow, by our tests."], "values": {"electron_mass_mₑ": 0.55, "electron_masses_by_direction_mₑ": {"in the ab plane": 0.49, "along c": 0.74}, "electron_density_of_states_mass_mₑ": 1.3, "effective_density_of_conduction_states_at_300_K_per_cm3": 3.6e+19, "conduction_bottom_at": "zone-boundary point k = (0, 0.5, 1)", "distance_to_the_next_conduction_band_eV": 2.38, "hole_mass_mₑ": 1.7, "hole_masses_by_direction_mₑ": {"in the ab plane": 1.6, "along c": 1.9}, "hole_density_of_states_mass_mₑ": 7.0, "effective_density_of_valence_states_at_300_K_per_cm3": 4.6e+20, "valence_top_at": "zone-boundary point k = (0, 0.5, 1)", "distance_to_the_next_valence_band_eV": 0.0}, "structure": {"cell": {"a": 3.77, "c": 20.691}, "sites": [["Cs", "3a", 0, 0, 0], ["La", "3b", 0, 0, 0.5], ["O", "6c", 0, 0, 0.2236]], "relaxed_in": "r²SCAN", "starting_structure": "a calculated one from the Alexandria database"}, "ground_state": {"method": "r²SCAN", "program": "dft", "energy_above_hull_meV_per_atom": 0, "magnetic_order": "none"}, "run_times": {"this_property": ["r²SCAN single point with band energies, 6 runs (4 atoms, 108 k-points): from 3 s (bands at 57 k-points) to 8 s (bands at 320 k-points) on 4 vCPUs (AMD EPYC), summing to 38 s.", "BoltzTraP2, band interpolation and Boltzmann transport (4 atoms, 4 bands, 634 irreducible k-points): 42 s on 4 vCPUs (Intel Xeon).", "Together these used 5.3 vCPU-minutes."]}}